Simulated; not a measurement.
{"formula": "AgCd2GaS4", "space_group": "I-42m", "property": "point defect", "of": {"defect": "Mg on Ga's site"}, "method": {"name": "HSE06 supercell at one k-point, with the atoms held where r²SCAN left them after a search in PBEsol, and corrected for its size", "program": "VASP 6.6.1, with our DFT code for the band gap and the permittivities, and pydefect 0.10.1 for the correction", "known_error": "Only two deep acceptors' levels were checked, which were 0.06 and 0.13 eV deeper than measured; it binds localised holes less deeply than our study in r²SCAN, by up to 2 eV in the widest gaps."}, "notes": ["Charges from +1 to −1 were calculated, in a supercell of 48 atoms whose images lie 10.7 Å apart. There, at one mean-value k-point, away from Γ, VASP relaxed ten defect structures with PBEsol, and then, with r²SCAN, the best at each charge that the defect held. A relaxation stops, often at its first step in the second functional, once it is predicted to gain under 4 meV more in the first or 8 meV in the second, and that gain is counted. One that runs out of steps may have up to 50 meV left. The size correction (after Kumagai and Oba) uses a static permittivity of 9.0 to 9.2 by axis.", "Only the nearest neighbours are listed, so longer bonds may be left out.", "The remaining notes are on the crystal's structure and ground state.", "r²SCAN puts Cu's and Ag's filled d levels too high, so such a compound's gap is typically 0.6 to 1.1 eV too narrow, and can close."], "caution": "Some of these results are doubtful; see the notes after them.", "values": {"host_band_gap_eV": 2.1, "stable_charges": [0, -1], "further_charges_may_be_stable": true, "transition_levels": [{"charges": "0/-1", "above_valence_band_eV": null, "below_conduction_band_eV": null}]}, "structure": {"cell": {"a": 5.829, "c": 11.036}, "sites": [["Ag", "2a", 0, 0, 0], ["Cd", "4d", 0, 0.5, 0.25], ["Ga", "2b", 0, 0, 0.5], ["S", "8i", 0.2292, 0.2292, 0.3834]], "relaxed_in": "r²SCAN", "starting_structure": "a calculated one from the Alexandria database"}, "ground_state": {"method": "r²SCAN", "program": "our DFT code", "energy_above_hull_meV_per_atom": 1, "magnetic_order": "none"}, "notes_on_the_results": {"notes": ["VASP then ran HSE06 on four of the defect's structures and on the perfect cell, with the atoms held. Those are the states that were stable in r²SCAN or might become so, and the hybrid hasn't tested any other charge. The valence-band top is the perfect cell's highest level, moved by r²SCAN's step from its k-point to the true top, and the gap of 2.1 eV is HSE06's by our DFT code.", "A carrier is widely spread in the hybrid. In so small a cell its exchange with itself and the size correction then make its level too deep, so that isn't settled. In our tests such acceptors came out 0.15 to 0.35 eV deeper than measured.", "As the Fermi level rises through the gap, the defect's charge goes from 0 to −1. (0/−1) isn't settled, and came out 0.29 eV above the valence-band top and 1.81 eV below the conduction-band bottom. No positive state was found to be stable in the gap (but no starting structure put a second hole into the first one's distortion).", "Counting from the valence-band top, the study from r²SCAN's energies, in the same gap, has (0/−1) at 0.20 eV. That study's energy at a charge of 0 isn't plain r²SCAN's, whose self-interaction tends to spread a carrier. The trapped hole's energy is taken from its orbital, as calculated in the same structure without that carrier.", "At a charge of −1, it has 4 S at 2.40 Å, where Ga had 4 S at 2.29 Å. At a charge of 0, with one unpaired electron, it has 4 S at 2.41 Å, where Ga had 4 S at 2.29 Å.", "At a charge of 0 a carrier has a wide orbital, which in so small a cell gains up to 0.12 eV too much by exchange with itself, so it may be bound that much less.", "Another form of this crystal is 2 meV per atom lower, so this one may be unstable to a distortion that this supercell can't hold."]}, "run_times": {"this_property": ["Our DFT code, r²SCAN single point (8 atoms, 75 k-points): 6 s on 4 vCPUs (AMD EPYC).", "Our DFT code, HSE06 single point with band energies (8 atoms, 75 k-points, bands at 2 k-points): 48 s on 16 vCPUs (AMD EPYC).", "Our DFT code, r²SCAN single point with band energies (8 atoms, 5×5×5 k-mesh, bands at 4 k-points): 8 s on 4 vCPUs (AMD EPYC).", "Our DFT code, r²SCAN DFPT Γ-point phonons, permittivity and Born charges with their ground state (8 atoms, 147 k-points, further k-points of its own for the field's response): 43 s on 16 vCPUs (AMD EPYC).", "pydefect, finite-size charge corrections, 15 runs: 2 to 3 s each on 4 vCPUs (AMD EPYC), summing to 32 s.", "Its runs, timed or not, include those on the perfect crystal, and the semilocal search for the defect's structures."]}}